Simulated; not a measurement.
{"formula": "Rb4Y3InO8", "space_group": "R-3m", "property": "spin–orbit splittings at the band edges", "method": {"name": "r²SCAN with spin–orbit coupling", "program": "dft", "known_error": "In our tests on 11 semiconductors with no atom heavier than tellurium, r²SCAN's split-off energies were typically 5% under the measured ones (in Carrier and Wei, arXiv:cond-mat/0403409), while its gaps are usually too narrow, and its spin splittings have had only one test against measurement (Sakano et al., arXiv:1205.3005)."}, "notes": ["The bands, and so the gap, were made self-consistent with spin–orbit coupling, with no atom moved.", "The crystal has an inversion, which with time reversal keeps every level twofold, so no band's spins are split.", "Coordinates of k are in the reciprocal axes of the conventional cell.", "The remaining notes are on the crystal's structure and ground state.", "The gap in r²SCAN is typically 20 to 30% too narrow, by our tests."], "values": {"r²SCAN_gap_without_the_coupling_eV": 3.47, "r²SCAN_gap_with_the_coupling_eV": 3.47, "valence_top_at": "zone-boundary point k = (0.5, 0, 0.5)", "conduction_bottom_at": "Γ", "valence_spin_splitting_meV": 0, "valence_spin_splitting_coefficient_α_eV_Å": 0, "conduction_spin_splitting_meV": 0, "conduction_spin_splitting_coefficient_α_eV_Å": 0}, "structure": {"cell": {"a": 6.893, "c": 19.489}, "sites": [["Rb", "3a", 0, 0, 0], ["Rb", "9e", 0.5, 0, 0], ["Y", "9d", 0.5, 0, 0.5], ["In", "3b", 0, 0, 0.5], ["O", "6c", 0, 0, 0.225], ["O", "18h", 0.1644, 0.8356, 0.5591]], "relaxed_in": "r²SCAN", "starting_structure": "a calculated one from the Alexandria database"}, "ground_state": {"method": "r²SCAN", "program": "dft", "energy_above_hull_meV_per_atom": 23, "magnetic_order": "none"}, "notes_on_the_results": {"notes": ["Without the coupling, neither edge is a threefold level that lies clear of the other bands, so no split-off energy is given."]}, "run_times": {"this_property": ["r²SCAN+SOC single point with band energies (16 atoms, 50 k-points, with a search for the band edges over many further k-points): 10 s on 16 vCPUs (Intel Xeon)."]}}